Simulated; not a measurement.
{"formula": "Au2Zn4Ga", "space_group": "C2/m", "property": "plasma frequency and Fermi velocity", "method": {"name": "r²SCAN", "program": "The DFT code and BoltzTraP2 26.3.1", "known_error": "In our tests on 28 metals, its plasma frequencies missed the measured ones by 13% in the median and were mostly too high, most of all in the magnets Fe and FeSn, at 1.7 and 2.6 times the measured."}, "notes": ["BoltzTraP2 interpolated the bands from 4437 irreducible k-points. The sums over the Fermi surface are at 300 K, without spin–orbit coupling. The plasma frequency is Drude's, unscreened. All electrons are taken to have one mean free path λ, which isn't calculated. Correlations that make electrons heavier are left out."], "structure": {"cell": {"a": 8.464, "b": 3.812, "c": 8.325, "beta": 120.74}, "sites": [["Au", "4i", 0.2871, 0, 0.7473], ["Zn", "4i", 0.0815, 0, 0.3909], ["Zn", "4i", 0.3593, 0, 0.1414], ["Ga", "2a", 0, 0, 0]], "relaxed_in": "r²SCAN", "starting_structure": "a calculated one from the Alexandria database"}, "values": {"plasma_frequency_eV": 6.62, "rms_fermi_velocity_1e5_m_per_s": 10.6, "resistivity_times_mean_free_path_1e-16_ohm_m2": 12.5, "lowest_plasma_frequency_eV": 6.0, "highest_plasma_frequency_eV": 6.93, "resistivity_times_mean_free_path_along_best_axis_1e-16_ohm_m2": 11.4, "resistivity_times_mean_free_path_along_worst_axis_1e-16_ohm_m2": 14.9}, "ground_state": {"method": "r²SCAN", "program": "dft", "energy_above_hull_meV_per_atom": 55, "magnetic_order": "none"}, "notes_on_the_results": {"notes": ["The plasma frequency is 6.93 eV normal to the bc plane, 6.89 along b and 6.00 along c, with a root mean square of 6.62. On their own k-mesh, these sums have 0.25 states per eV and atom at the Fermi level.", "The resistivity times λ is 11.4 × 10⁻¹⁶ Ω m² at 3° from the normal to the bc plane, 11.7 along b and 14.9 at 3° from c, with a harmonic mean of 12.5."]}, "run_times": {"this_property": ["r²SCAN single point with band energies, 11 runs (7 atoms, 400 k-points): from 9 s (bands at 320 k-points) to 18 s (bands at 1,109 k-points) on 16 vCPUs (AMD EPYC), summing to 2.5 min.", "BoltzTraP2, band interpolation and Boltzmann transport, 3 runs (7 atoms, 5 bands): from 10 s (184 irreducible k-points) to 20 s (1,412 irreducible k-points) on 4 vCPUs (AMD EPYC), summing to 43 s.", "BoltzTraP2, band interpolation and Boltzmann transport (7 atoms, 5 bands, 4,437 irreducible k-points): 62 s on 32 vCPUs (Intel Xeon).", "Together these used 77 vCPU-minutes."]}}